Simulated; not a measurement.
{"defect": "Si in place of C (an antisite)", "place": "6.4 Å into the 4H-SiC from interface 1, the Si face, (0001), of 4H-SiC under nitrided SiO₂", "stack": "nitrided SiO₂ on the polar faces of 4H-SiC", "series": ["Si on the C site of 4H-SiC in a stack of nitrided SiO₂ on the polar faces of 4H-SiC, by its depth at interface 1, the Si face, (0001), of 4H-SiC under nitrided SiO₂"], "model": "The clean cell has 283 atoms and is 11.1 × 11.1 Å in the plane. It repeats 15 Å of 4H-SiC and 12 Å of amorphous SiO₂, with no vacuum. In the plane the 4H-SiC has r²SCAN's lattice constant (a = 3.078 Å). The film is one small, fully bonded network of about 2.3 g/cm³, which stands in for the glass. It has five N atoms near interface 1, but its band edges and permittivity are taken as the pure oxide's. Interface 1 has six Si–O and five Si–N bonds to the film, with one C adatom on three Si. Interface 2 has three C–Si and three C–O bonds to the film, with eight threefold N atoms in place of C. The cell is one of 48 networks that were annealed by switching bonds under a model of springs, with three H atoms on chosen sorts of site. The learned potential PET-MAD relaxed the lowest, and r²SCAN chose among eight for a low energy, a clean gap, a small field in the channel and a usual density. The cell was aged until 47 anneals and pushes with PET-MAD proposed nothing that r²SCAN put 0.01 eV lower. r²SCAN then relaxed its atoms and its period. A real interface has many local structures, and this is only one.", "method": "Plane-wave PAW DFT in our DFT code, with waves that fade out about a cutoff of 510 eV and end at 561, the one k-point (¼, ¼, ¼) and 0.01 eV of Gaussian smearing. The meta-GGA r²SCAN and the screened hybrid HSE06 each relaxed all the atoms, at a fixed lattice. The learned potential PET-MAD, which knows no charge, relaxed 50 starts near this site and proposed 8 forms. Rough neutral single points, and then the relaxed states' orbitals, suggested which charges could be stable with the Fermi level between about -0.3 and 3.4 eV on HSE06's scale below. No charge past ±4 was tried, nor past ±2 in a cell that differs from the clean one only by an O atom or an added H. r²SCAN relaxed the likeliest forms, and some that were built by rule, with the charge +4, +3, +2, +1 or 0. In each charge that it held, it also relaxed any new form among the lowest two that another learned potential found from those forms and 32 or more distortions. That search had two rounds, whose starts and forms are counted together, repeats included. The second had more and other distortions, and handed up to twice as many forms to r²SCAN. HSE06 relaxed the lowest of them and further starts, with the charge +3, +2, +1 or 0. Each charge's lowest state was then solved again, in every functional, with a free spin and a search for lower electronic states. A charge counts only if it stays at the defect. Its periodic images are removed by this study's own solution of Komsa and Pasquarello's model, with a Gaussian charge and a fitted dipole between layers of calculated permittivity, lined up at the far atoms. As a check, HSE06 relaxed each state again in a cell of twice the area, without that search. A layer's band edges are calculated apart, in the same functional on a k-mesh, and lined up by the potential at its inner atoms. They are the bulk material's, and lack a thin layer's confinement, though a monolayer's are those of the lone sheet. A crystal's have r²SCAN's shift from spin–orbit coupling, which nothing else has, and a glass's lie in the tails of its bands. No energy has vibrations or temperature.", "known_errors": "Against 10 measured levels of dangling bonds at Si and SiC under SiO₂, HSE06 was 0.58 eV off on average (28% of the gap). That failed our check, as it did no better between like cases than predicting no change. On Si its +1/0 levels were on average 0.31 eV too low (28%), and its 0/−1 levels 0.13 eV too high (12%). On SiC those of a C adatom over a second-layer C, which may not be the measured centre, were 2.01 eV too high (62%). On the hollow site, which was tried afterwards, its +1/0 level was 0.43 eV too low (13%), and its 0/−1 level 0.92 eV too high (28%). Against 46 measured levels of main-group defects in bulk crystals, placed in the middle of such stacks' channels, HSE06 gave a value for 43, and was 0.13 eV off on average (7% of the gap). That missed our marks, but beat predicting no change between like cases. Against 24 measured levels of transition metals placed likewise, HSE06 was 0.18 eV off on average (13% of the gap). That passed our check. Against 9 measured levels in insulators, which are less surely assigned, HSE06 gave a value for 7, and was 0.54 eV off on average (8% of the insulator's calculated gap), mostly too low. That missed our marks, but beat predicting no change between like cases. Against 36 measured valence offsets at insulators, HSE06 was 0.73 eV off on average (36% of their size), mostly too low. That missed our marks, but beat predicting no change between like cases. HSE06's isotropic hyperfine couplings were a median of 22% from 9 measured ones. That missed our marks, but beat predicting no change between like cases. A 4×4 k-mesh moved r²SCAN's formation energies of seven defects by up to 0.03 eV (about 1%) in a stack on Si that is 12 Å wide, and a Si vacancy's by 0.18 eV (about 5%) in one of 11 Å. The search for forms had one round unless the method says two, and it can miss a lower one, above all in a glass. After one round, a harder search put some charge over 0.1 eV lower in r²SCAN in 18 of 70 random defects, by 0.55 eV on average (19% of those formation energies) and up to 1.3. After two, a third round did so in 8 of 50 others, by 0.47 eV on average (23% of those formation energies) and up to 1.0. A state with fewer than two unpaired electrons had our DFT code's light search for lower electronic states, and its standard one lowered none of 180 such states. In 139 defects, VASP's r²SCAN levels on the same structures differed by 0.02 eV on average (0.8% of the first layer's HSE06 gap).", "notes": ["At a level outside the gap of 4H-SiC, one of the two charges would in time give its carrier to those bands. It stays at the defect here, since this thin cell's gap is wider or its own atoms hold it."], "conventions": "Edges, levels and orbitals count from each functional's own valence edge of 4H-SiC, where that layer comes nearest to the defect. A formation energy has the Fermi level there, and exchanges atoms with Si and graphite. A solid element has its r²SCAN structure, a dense k-mesh, and no spin unless it's Cr, Mn, Fe, Co or Ni. Atoms keep their numbers in the clean stack. The near atoms' places count from the defect's centre, with z across the layers. Each is at its periodic image nearest that, so a bond may cross the cell's edge. An IAO charge is an atom's charge in our DFT code's intrinsic atomic orbitals. A distortion includes any shift of whole layers against each other, which so small a cell can exaggerate.", "the_site_in_the_clean_stack_in_HSE06": {"atoms": [{"atom": "C91", "bonds_angstrom": ["Si 1.873", "Si 1.879", "Si 1.881", "Si 1.885"], "bond_angles_degrees": [108.2, 108.7, 108.9, 109.5, 110.3, 111.1], "iao_charge": -1.06}]}, "band_edges_eV": {"HSE06": {"4H-SiC": {"valence": 0.0, "conduction": 3.13}, "amorphous SiO₂": {"valence": -2.48, "conduction": 4.99}}, "HISS": {"4H-SiC": {"valence": 0.0, "conduction": 3.67}, "amorphous SiO₂": {"valence": -2.87, "conduction": 5.68}}, "TASK": {"4H-SiC": {"valence": 0.0, "conduction": 2.96}, "amorphous SiO₂": {"valence": -2.3, "conduction": 6.2}}, "r²SCAN": {"4H-SiC": {"valence": 0.0, "conduction": 2.6}, "amorphous SiO₂": {"valence": -2.05, "conduction": 4.31}}, "G₀W₀ from HSE06, in the bulk crystal, on HSE06's scale, with no like correction to the defect's levels": {"known_error": "G₀W₀'s edges aren't shown to be better than the hybrids'. It has no vertex terms or vibrations, its gap of Si is 1.41 eV, or 26% over the 1.12 measured at room temperature, and a start from r²SCAN made seven crystals' gaps 6 to 15% narrower.", "4H-SiC": {"valence": -0.68, "conduction": 3.01}}}, "lowest held charges as the Fermi level rises through the gap of 4H-SiC": {"HSE06": ["+1", "0"], "HISS": ["+1", "0"], "TASK": ["+1", "0"], "r²SCAN": ["+1", "0"]}, "charge_transition_levels": [{"charges": "+2/+1", "eV": {"HSE06": -0.09, "HISS": 0.0, "TASK": -0.31, "r²SCAN": -0.27}, "against 4H-SiC": {"under the valence edge": ["HSE06", "TASK", "r²SCAN"], "in the gap": ["HISS"]}, "in_HSE06": {"both_charges_can_be_the_lowest": true, "mass_weighted_distortion_angstrom_root_u": 1.5, "from the edges of 4H-SiC, eV": {"over_valence": -0.09, "under_conduction": 3.22}, "from the edges of amorphous SiO₂, eV": {"over_valence": 2.39, "under_conduction": 5.08}, "at the fixed atoms of charge +2": {"vertical_level_eV": 0.28, "relaxation_energy_eV": 0.37}, "at the fixed atoms of charge +1": {"vertical_level_eV": -0.35, "relaxation_energy_eV": 0.26}, "eV in a cell of twice the area": -0.17}}, {"charges": "+1/0", "eV": {"HSE06": 0.4, "HISS": 0.57, "TASK": 0.15, "r²SCAN": 0.16}, "against 4H-SiC": {"in the gap": ["HSE06", "HISS", "TASK", "r²SCAN"]}, "in_HSE06": {"both_charges_can_be_the_lowest": true, "mass_weighted_distortion_angstrom_root_u": 1.3, "from the edges of 4H-SiC, eV": {"over_valence": 0.4, "under_conduction": 2.73}, "from the edges of amorphous SiO₂, eV": {"over_valence": 2.88, "under_conduction": 4.59}, "at the fixed atoms of charge +1": {"vertical_level_eV": 0.78, "relaxation_energy_eV": 0.38}, "at the fixed atoms of charge 0": {"vertical_level_eV": 0.09, "relaxation_energy_eV": 0.31}, "eV in a cell of twice the area": 0.39}}], "U = E(q+1) + E(q−1) − 2E(q), in eV, by q": {"+2": {"r²SCAN": 0.26}, "+1": {"HSE06": 0.49, "HISS": 0.57, "TASK": 0.47, "r²SCAN": 0.43}}, "charge_states": [{"charge": "+2", "formation_energy_eV": {"HSE06": 4.0, "HISS": 3.88, "r²SCAN": 4.53}, "in_HSE06": {"net_spin_moment_mu_B": 0, "atoms": [{"atom": "Si284", "bonds_angstrom": {"Si106": 2.162, "Si116": 2.162, "Si107": 2.243, "Si76": 2.297}, "bond_angles_degrees": [99.5, 110.5, 110.7, 110.9, 112.2, 112.4], "iao_charge": -0.01}], "new_bonds_angstrom": {"Si76–Si284": 2.3, "Si106–Si284": 2.16, "Si107–Si284": 2.24, "Si116–Si284": 2.16}, "largest_move_of_a_host_atom_angstrom": {"within 5 Å": 0.37, "beyond": 0.09}, "localised_orbitals": [{"eV": 0.18, "spin": "both", "filling": 0.0, "share_on_the_near_atoms": 0.69, "largest_shares": {"Si284": 0.21, "C122": 0.12, "Si107": 0.08, "Si76": 0.08}}], "included_correction_for_periodic_images_eV": 0.23, "near_atoms_angstrom": {"Si284": [0.0, -0.03, 0.09], "Si106": [-1.99, -0.53, 0.79], "Si76": [0.02, 0.14, -2.2], "Si116": [1.49, -1.4, 0.83], "Si107": [0.53, 2.08, 0.62], "C67": [-0.42, -1.67, -2.43], "C122": [0.44, 1.66, 2.44], "C105": [-2.18, -2.23, 0.06], "C62": [1.77, 0.57, -2.51], "C96": [0.88, -3.0, 0.08], "C61": [-1.32, 1.33, -2.53], "C102": [3.07, -0.74, 0.06], "C99": [-3.08, 0.77, 0.02], "C92": [-0.89, 3.06, 0.0], "C94": [2.21, 2.3, 0.01], "C121": [-1.75, -0.49, 2.66], "C131": [1.3, -1.28, 2.69]}}, "change of HSE06's formation energy in a cell of twice the area, eV": 0.1, "higher_forms_without_the_electronic_search": {"HSE06": [{"eV_higher": 0.07, "net_spin_moment_mu_B": 2, "new_bonds_angstrom": {"Si76–Si284": 2.24, "Si106–Si284": 2.17, "Si107–Si284": 2.2, "Si116–Si284": 2.25}}], "r²SCAN": [{"eV_higher": 0.05, "net_spin_moment_mu_B": 2, "new_bonds_angstrom": {"Si76–Si284": 2.21, "Si106–Si284": 2.17, "Si107–Si284": 2.18, "Si116–Si284": 2.21}}]}}, {"charge": "+1", "formation_energy_eV": {"HSE06": 3.91, "HISS": 3.88, "r²SCAN": 4.26}, "in_HSE06": {"net_spin_moment_mu_B": 1, "atoms": [{"atom": "Si284", "bonds_angstrom": {"Si106": 2.156, "Si116": 2.161, "Si76": 2.2, "Si107": 2.209}, "bond_angles_degrees": [104.3, 107.9, 109.1, 110.4, 111.7, 113.1], "iao_charge": -0.12}], "new_bonds_angstrom": {"Si76–Si284": 2.2, "Si106–Si284": 2.16, "Si107–Si284": 2.21, "Si116–Si284": 2.16}, "largest_move_of_a_host_atom_angstrom": {"within 5 Å": 0.32, "beyond": 0.05}, "hirshfeld_spins": {"Si284": 0.22, "Si107": 0.12, "C122": 0.12, "Si76": 0.08}, "hyperfine_couplings_MHz": [{"atom": "Si284", "isotope": "Si-29", "isotropic": -3.8, "principal_values": [-99.8, 42.8, 45.7]}, {"atom": "C122", "isotope": "C-13", "isotropic": 20.7, "principal_values": [5.0, 5.6, 51.6]}, {"atom": "Si107", "isotope": "Si-29", "isotropic": 2.0, "principal_values": [-43.7, 23.8, 25.8]}, {"atom": "C67", "isotope": "C-13", "isotropic": 19.8, "principal_values": [11.9, 12.0, 35.5]}], "localised_orbitals": [{"eV": 0.63, "spin": "down", "filling": 0.0, "share_on_the_near_atoms": 0.73, "largest_shares": {"Si284": 0.23, "Si107": 0.12, "C122": 0.11, "Si76": 0.07}}], "included_correction_for_periodic_images_eV": 0.06, "near_atoms_angstrom": {"Si284": [-0.01, -0.03, 0.03], "Si76": [0.01, 0.07, -2.17], "Si106": [-1.96, -0.52, 0.79], "Si116": [1.48, -1.38, 0.82], "Si107": [0.52, 2.02, 0.67], "C122": [0.46, 1.71, 2.5], "C67": [-0.43, -1.72, -2.51], "C105": [-2.17, -2.23, 0.06], "C96": [0.87, -3.0, 0.07], "C62": [1.76, 0.54, -2.53], "C61": [-1.32, 1.3, -2.54], "C102": [3.06, -0.74, 0.06], "C99": [-3.07, 0.77, 0.02], "C92": [-0.88, 3.05, 0.02], "C94": [2.21, 2.29, 0.02], "C121": [-1.74, -0.48, 2.66], "C131": [1.3, -1.26, 2.69]}}, "change of HSE06's formation energy in a cell of twice the area, eV": 0.01}, {"charge": "0", "formation_energy_eV": {"HSE06": 4.31, "HISS": 4.45, "r²SCAN": 4.42}, "in_HSE06": {"net_spin_moment_mu_B": 0, "atoms": [{"atom": "Si284", "bonds_angstrom": {"Si107": 2.142, "Si76": 2.146, "Si106": 2.148, "Si116": 2.154}, "bond_angles_degrees": [107.6, 108.5, 108.7, 108.8, 111.2, 112.0], "iao_charge": -0.26}], "new_bonds_angstrom": {"Si76–Si284": 2.15, "Si106–Si284": 2.15, "Si107–Si284": 2.14, "Si116–Si284": 2.15}, "largest_move_of_a_host_atom_angstrom": {"within 5 Å": 0.29, "beyond": 0.04}, "localised_orbitals": [{"eV": 0.11, "spin": "both", "filling": 1.0, "share_on_the_near_atoms": 0.65, "largest_shares": {"Si284": 0.18, "Si106": 0.05, "Si116": 0.05, "C102": 0.04}}, {"eV": 0.24, "spin": "both", "filling": 1.0, "share_on_the_near_atoms": 0.66, "largest_shares": {"Si284": 0.17, "Si107": 0.08, "C122": 0.07, "C92": 0.05}}], "included_correction_for_periodic_images_eV": 0.0, "near_atoms_angstrom": {"Si284": [0.0, 0.0, 0.0], "Si107": [0.51, 1.96, 0.7], "Si76": [0.0, 0.01, -2.15], "Si106": [-1.94, -0.52, 0.77], "Si116": [1.45, -1.38, 0.8], "C105": [-2.17, -2.23, 0.05], "C122": [0.47, 1.75, 2.54], "C62": [1.75, 0.53, -2.54], "C96": [0.87, -3.0, 0.07], "C67": [-0.44, -1.76, -2.56], "C61": [-1.31, 1.28, -2.55], "C102": [3.06, -0.74, 0.06], "C99": [-3.07, 0.77, 0.02], "C92": [-0.87, 3.06, 0.03], "C94": [2.21, 2.3, 0.03], "C121": [-1.74, -0.46, 2.65], "C131": [1.3, -1.25, 2.68]}}, "change of HSE06's formation energy in a cell of twice the area, eV": 0.0}], "to_add_to_HSE06's_formation_energies_eV": {"with Si from 4H-SiC that is in equilibrium with the element C": 0.55, "with C from 4H-SiC that is in equilibrium with the element Si": -0.55}, "HSE06's levels beyond that range, without the electronic search, eV": {"+3/+2": -0.54}, "charges_tried_and_not_held": {"r²SCAN": {"+4": "a hole lay in the stack's own filled states, wholly or in part"}}, "agreement_of_the_functionals": {"formation_energies_of_one_sign": "3 of 3"}, "run_times": ["r²SCAN relaxation in our DFT code, 15 runs (283 atoms): 42 to 799 s each on 16 vCPUs (AMD EPYC, Intel Xeon, Intel Xeon 6975P-C).", "search of the defect's forms with the learned potential PET-MAD, 2 runs (283 atoms): 510 to 740 s each on 16 vCPUs (Intel Xeon).", "r²SCAN single point with a search for lower states in our DFT code (283 atoms): 96 s on 16 vCPUs (AMD EPYC).", "r²SCAN rough single points on the proposed forms in our DFT code (283 atoms): 74 s on 16 vCPUs (AMD EPYC).", "r²SCAN relaxation in our DFT code, 6 runs (283 atoms): 11 to 22 s each on one H100.", "relaxations with a learned potential, and not DFT, 8 runs (283 atoms): 4 to 14 s each on one shared H100.", "r²SCAN single point with a search for lower states in our DFT code, 4 runs (283 atoms): 12 to 18 s each on one H100.", "HSE06 relaxation in our DFT code (283 atoms): 272 s on 16 vCPUs (AMD EPYC).", "HSE06 single point with a search for lower states in our DFT code, 8 runs (283 atoms): 34 to 88 s each on one H100.", "HSE06 relaxation in our DFT code, 8 runs (283 to 566 atoms): 16 to 55 s each on one H100.", "HISS single point with a search for lower states in our DFT code, 3 runs (283 atoms): 52 to 152 s each on one H100.", "HISS single point with a search for lower states in our DFT code (283 atoms): 56 s on one H200.", "TASK single point with a search for lower states in our DFT code, 3 runs (283 atoms): 12 to 16 s each on one H100.", "TASK single point with a search for lower states in our DFT code (283 atoms): 86 s on 16 vCPUs (AMD EPYC).", "HSE06 relaxation in our DFT code (566 atoms): 36 s on one H200."]}